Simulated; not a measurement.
{"formula": "WS2", "space_group": "R3m", "property": "point defect", "of": {"defect": "O on S's site", "site": ["S", "3a", 0, 0, 0.2499]}, "method": {"name": "HSE06 supercell at one k-point, with the atoms held where r²SCAN+rVV10 left them after a search in PBEsol, and corrected for its size", "program": "VASP 6.6.1, with our DFT code for the band gap and the permittivities, and pydefect 0.10.1 for the correction", "known_error": "This sort of defect wasn't checked systematically, but donors' levels deeper than 0.1 eV were 0.3 eV from measured ones on average, and anion vacancies' 0.5 eV."}, "notes": ["Charges from +2 to −2 were calculated, in a supercell of 48 atoms whose images lie 9.6 Å apart. There, at one mean-value k-point, away from Γ, VASP relaxed 14 defect structures with PBEsol, and then, with r²SCAN+rVV10, the best at each charge that the defect held. A relaxation stops, often at its first step in the second functional, once it is predicted to gain under 4 meV more in the first or 8 meV in the second, and that gain is counted. One that runs out of steps may have up to 50 meV left. The size correction (after Kumagai and Oba) uses a static permittivity of 5.5 to 13.4 by axis. Of two sites it is on the one that is lowest at a charge of 0, by 0.01 eV in PBEsol. Its other charges were started only there, and on another site its levels may differ.", "An electron that might trap itself beside it wasn't sought. Only the nearest neighbours are listed, so longer bonds may be left out.", "The remaining notes are on the crystal's structure and ground state.", "The gap in r²SCAN+rVV10 is typically 20 to 30% too narrow, by our tests.", "With spin–orbit coupling a gap in r²SCAN+rVV10 is usually too narrow, so it needn't be nearer the real one than the gap without."], "values": {"host_band_gap_eV": 1.61, "stable_charges": [0], "transition_levels": []}, "structure": {"cell": {"a": 3.172, "c": 18.714}, "sites": [["W", "3a", 0, 0, 0], ["S", "3a", 0, 0, 0.2499], ["S", "3a", 0, 0, 0.4168]], "relaxed_in": "r²SCAN+rVV10", "starting_structure": "a measured one from the Crystallography Open Database"}, "ground_state": {"method": "r²SCAN+rVV10", "program": "our DFT code", "energy_above_hull_meV_per_atom": 0, "magnetic_order": "none"}, "notes_on_the_results": {"notes": ["VASP then ran HSE06 on one of the defect's structures and on the perfect cell, with the atoms held. Those are the states that were stable in r²SCAN or might become so, and the hybrid hasn't tested any other charge. The valence-band top is the perfect cell's highest level, moved by r²SCAN's step from its k-point to the true top, and the gap of 1.6 eV is HSE06's by our DFT code. These values leave out spin–orbit coupling, which narrows the ground state's gap by 0.13 eV.", "The defect is neutral at every Fermi level, with no level found in the gap. No positive state was found to be stable in the gap. No negative state was found to be stable in the gap.", "Counting from the valence-band top, the study from r²SCAN+rVV10's energies, in the same gap, has no level in the gap.", "At a charge of 0, it has 3 W at 2.08 Å, where S had 3 W at 2.41 Å, and lies 0.5 Å off the site."]}, "run_times": {"this_property": ["Our DFT code, r²SCAN single point, 2 runs (3 atoms): 2 s (196 k-points) and 3 s (722 k-points) on 4 vCPUs (AMD EPYC).", "Our DFT code, r²SCAN single point with band energies, 3 runs (3 atoms): from 3 s (196 k-points, bands at 37 k-points) to 4 s (196 k-points, bands at 151 k-points) on 4 vCPUs (AMD EPYC), summing to 10 s.", "Our DFT code, HSE06 single point with band energies (3 atoms, 432 k-points, bands at 2 k-points): 15 s on 16 vCPUs (AMD EPYC).", "Our DFT code, r²SCAN DFPT Γ-point phonons, permittivity and Born charges with their ground state (3 atoms, 338 k-points, further k-points of its own for the field's response): 11 s on 4 vCPUs (AMD EPYC).", "pydefect, finite-size charge corrections, 12 runs: 2 s each on 4 vCPUs (AMD EPYC), summing to 24 s.", "Its runs, timed or not, include those on the perfect crystal, and the semilocal search for the defect's structures."]}}